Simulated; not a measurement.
{"formula": "CeFe2TiO6", "space_group": "P2_1/c", "property": "relaxed structure and formation energy", "method": {"name": "r²SCAN+U (U = 1 eV on Ce, 2.5 eV on Fe and 1.4 eV on Ti)", "program": "dft", "known_error": "On oxides and halides of Ce and uranium in our tests, it missed measured formation enthalpies by 0.04 eV per atom on average."}, "notes": ["A learned potential took the relaxation's first steps, and DFT finished it. No distortion of lower symmetry was looked for, except any that an order of spins or orbitals brings, so the crystal may be unstable against one.", "The hull is built from a list of measured and predicted phases of these elements, in the same method. Most of those were relaxed by a learned potential and then loosely by DFT, which in a few left the potential's cell as it was.", "The energies of the metals with a U, and of O₂, F₂ and Cl₂, each have a shift that is fitted to measured formation enthalpies.", "A label such as O1 counts that element's sites, in the structure's order.", "The formation energy is relative to Ce's fitted energy, Fe's fitted energy, Ti's fitted energy and O₂'s fitted energy.", "Our list of phases has no other structure of this formula, so none was compared.", "In our tests on oxides, the gap in r²SCAN with a U missed measured ones by 0.5 eV on average, and was about as often too wide as too narrow.", "r²SCAN+U can choose the wrong magnetic order, or give one to a crystal that really has none."], "caution": "Some of these results are doubtful; see the notes after them.", "values": {"formation_energy_eV_per_atom": -2.584, "energy_above_hull_meV_per_atom": 136, "band_gap_eV": 1.01, "gap_is_direct": false, "least_direct_gap_eV": 1.03, "density_g_per_cm3": 5.67, "volume_Å3_per_atom": 11.59, "magnetic_order": "antiferromagnetic", "kind_of_order_is_decided_in_this_method": true, "net_moment_μB_per_formula_unit": 0.0, "dimensions_of_bonding": 3, "is_polar": false, "nearest_neighbours_Å": {"Ti–O": 1.94, "Fe–O": 2.02, "Ce–O": 2.17}, "neighbours": {"Ce": "6 O (2 at 2.17, 2 at 2.32 and 2 at 2.34 Å) [CeO₆ octahedron, angles 77 to 103°]", "Fe": "6 O (4 at 2.02 to 2.10 and 2 at 2.45 to 2.69 Å) [2 more O at 3.06 to 3.12 Å]", "Ti": "6 O (2 at 1.94, 2 at 1.98 and 2 at 2.01 Å) [TiO₆ octahedron, angles 87 to 93°]", "O1": "1 Ti at 1.94 Å, 2 Fe at 2.06 and 2.45 Å and 1 Ce at 2.17 Å", "O2": "1 Ti at 1.98 Å, 2 Fe at 2.02 and 2.69 Å and 1 Ce at 2.32 Å", "O3": "1 Ti at 2.01 Å, 2 Fe at 2.06 and 2.10 Å and 1 Ce at 2.34 Å"}, "shortest_distances_of_other_pairs_Å": {"Ce–Fe": 3.17, "Fe–Ti": 3.19, "Fe–Fe": 3.67, "Ce–Ti": 3.83}, "lowest_mixture_of_other_formulas": [{"formula": "Ce2Ti2O7", "space_group": "Cmc2_1", "share_of_atoms": 0.55, "formation_energy_eV_per_atom": -3.634, "structure_is_by_analogy": true}, {"formula": "Fe3O4", "space_group": "Imma", "share_of_atoms": 0.438, "formation_energy_eV_per_atom": -1.65, "structure_is_from": "the Materials Project"}, {"formula": "Fe", "share_of_atoms": 0.013}], "energy_above_that_mixture_meV_per_atom": 136}, "structure": {"cell": {"a": 5.359, "b": 5.487, "c": 9.536, "beta": 124.25}, "sites": [["Ce", "2a", 0, 0, 0], ["Fe", "4e", 0.2446, 0.0285, 0.7319], ["Ti", "2d", 0.5, 0, 0.5], ["O", "4e", 0.1361, 0.1528, 0.4557], ["O", "4e", 0.2565, 0.6989, 0.4019], ["O", "4e", 0.3976, 0.117, 0.2732]], "relaxed_in": "r²SCAN+U (U = 1 eV on Ce, 2.5 eV on Fe and 1.4 eV on Ti)", "before_relaxation": {"source": "a calculated one from the Alexandria database", "space_group": "P2_1/c", "cell": {"a": 5.405, "b": 5.555, "c": 9.577, "beta": 123.99}, "sites": [["Ce", "2a", 0, 0, 0], ["Fe", "4e", 0.241, 0.0311, 0.7298], ["Ti", "2d", 0.5, 0, 0.5], ["O", "4e", 0.1385, 0.1553, 0.4563], ["O", "4e", 0.2555, 0.6991, 0.4051], ["O", "4e", 0.3942, 0.1088, 0.2714]]}}, "notes_on_the_results": {"notes": ["Through its 6 O, Ce shares faces with 2 Fe, and corners with 6 Fe and 6 Ti. Through its 6 O, Fe shares a face with 1 Ce, edges with 1 Fe and 2 Ti, and corners with 3 Ce, 4 Fe (Fe–O–Fe 113 to 129°) and 2 Ti. Through its 6 O, Ti shares edges with 4 Fe, and corners with 6 Ce and 4 Fe.", "The lowest calculated mixture of competing phases rests on the fitted energy of Fe, with which that metal's compounds are usually off by 0.1 eV for each of its atoms, and seldom by over 0.3. Alloys and other metal-rich compounds of Fe are left out in r²SCAN+U, and one of them might lower the mixture.", "Occupations of the f and d shells' natural orbitals, out of 1 for each spin, with U = 1 eV on Ce and 2.5 eV on Fe and 1.4 eV on Ti: Ce, 0.15, 0.11, 0.09, 0.04 × 2, 0.02, 0.01 in both spins; Fe, majority 1.00, 0.99 × 4 and minority 0.94, 0.11, 0.10, 0.05 × 2; Ti, 0.30, 0.29, 0.16 × 2, 0.15 in both spins.", "The electrons with a U may settle in several states, and this is the lowest that a search found in this cell.", "The band gap is indirect, from the zone-boundary point k = (0, 0.5, 0) to the zone-boundary point k = (0.5, 0, −1). The least direct gap lies at the zone-boundary point k = (0.5, 0, −1). Here k is in the reciprocal axes of the conventional cell."]}, "run_times": {"relaxation_and_ground_state": ["The learned potential PET-OMat, first guess at the structure, which DFT may not use (20 atoms): 11 s on 4 vCPUs (AMD EPYC).", "r²SCAN+U single point, 6 runs (20 atoms): from 31 s (24 k-points, spin-polarised, light settings) to 94 s (36 k-points, spin-polarised) on 4 vCPUs (Intel Xeon), summing to 5.6 min.", "r²SCAN+U single point, 19 runs (spin-polarised): from 29 s (20 atoms, 60 k-points, light settings) to 2.3 min (40 atoms, 32 k-points, light settings) on 16 vCPUs (Intel Xeon), summing to 21 min.", "r²SCAN+U search for the lowest filling of the orbitals, 2 runs (20 atoms, 12 k-points, spin-polarised, light settings): 37 s to 2.1 min each on 4 vCPUs (Intel Xeon).", "r²SCAN+U relaxation, 3 runs (20 atoms, spin-polarised): from 94 s (90 k-points, 2 steps) to 11 min (168 k-points, 7 steps) on 16 vCPUs (Intel Xeon), summing to 15 min.", "r²SCAN+U single point with band energies, 3 runs (20 atoms, 168 k-points, spin-polarised): from 2.0 min (bands at 15 k-points) to 3.4 min (bands at 35 k-points) on 16 vCPUs (Intel Xeon), summing to 7.6 min.", "Together these used 12 vCPU-hours."]}}